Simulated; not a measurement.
{"formula": "PdTi5S10", "space_group": "P-1", "property": "electric field gradients and quadrupole couplings", "method": {"name": "r²SCAN", "program": "dft", "known_error": "In our tests on 74 crystals, 83 quadrupole couplings of various elements lay typically 10% from the measured ones, and within 25% four times in five, though small ones can be far off."}, "notes": ["The gradients are for atoms at rest. Vzz is the tensor's principal value of largest size. A coupling is the size of eQVzz/h, for the isotope's tabulated quadrupole moment Q (Stone, IAEA, INDC(NDS)-0833, 2021). A site's number counts its element's sites in the structure's order."], "values": {"sites": {"Pd": {"Vzz_1e21_V_per_m2": null}, "Ti1": {"Vzz_1e21_V_per_m2": -1.42, "asymmetry": 0.68, "Vzz_axis": "at 43° to its shortest bond (to S)", "isotope": "49Ti", "quadrupole_coupling_size_MHz": 8.5, "highest_NQR_line_MHz": 1.73}, "Ti2": {"Vzz_1e21_V_per_m2": -1.53, "asymmetry": 0.43, "Vzz_axis": "at 49° to its shortest bond (to S)", "isotope": "49Ti", "quadrupole_coupling_size_MHz": 9.12, "highest_NQR_line_MHz": 1.92}, "Ti3": {"Vzz_1e21_V_per_m2": -1.44, "asymmetry": 0.17, "Vzz_axis": "at 55° to its shortest bond (to S)", "isotope": "49Ti", "quadrupole_coupling_size_MHz": 8.58, "highest_NQR_line_MHz": 1.83}, "S1": {"Vzz_1e21_V_per_m2": 4.95, "asymmetry": 0.02, "isotope": "33S", "quadrupole_coupling_size_MHz": 8.3, "highest_NQR_line_MHz": 4.15}, "S2": {"Vzz_1e21_V_per_m2": -1.33, "asymmetry": 0.43, "isotope": "33S", "quadrupole_coupling_size_MHz": 2.23, "highest_NQR_line_MHz": 1.15}, "S3": {"Vzz_1e21_V_per_m2": 4.8, "asymmetry": 0.12, "isotope": "33S", "quadrupole_coupling_size_MHz": 8.05, "highest_NQR_line_MHz": 4.04}, "S4": {"Vzz_1e21_V_per_m2": 5.08, "asymmetry": 0.04, "isotope": "33S", "quadrupole_coupling_size_MHz": 8.52, "highest_NQR_line_MHz": 4.26}, "S5": {"Vzz_1e21_V_per_m2": -1.39, "asymmetry": 0.51, "isotope": "33S", "quadrupole_coupling_size_MHz": 2.33, "highest_NQR_line_MHz": 1.22}}}, "structure": {"cell": {"a": 5.933, "b": 6.847, "c": 8.37, "alpha": 107.7, "beta": 110.96, "gamma": 89.67}, "sites": [["Pd", "1a", 0, 0, 0], ["Ti", "1e", 0.5, 0.5, 0], ["Ti", "2i", 0.1031, 0.693, 0.2082], ["Ti", "2i", 0.3023, 0.1008, 0.6013], ["S", "2i", 0.0151, 0.9576, 0.6941], ["S", "2i", 0.1859, 0.4436, 0.7032], ["S", "2i", 0.2172, 0.3566, 0.0961], ["S", "2i", 0.383, 0.8418, 0.1036], ["S", "2i", 0.4179, 0.7575, 0.4986]], "relaxed_in": "r²SCAN", "starting_structure": "a guess, made by putting other elements into another crystal's structure, and relaxing or resizing it with learned potentials"}, "ground_state": {"method": "r²SCAN", "program": "dft", "energy_above_hull_meV_per_atom": 2, "magnetic_order": "none"}, "notes_on_the_results": {"notes": ["In 10²¹ V/m², Vzz comes out as +1.75 (asymmetry 0.52) at Pd. That isn't given as a value, since it's what is left of large parts that cancel, on which our codes have disagreed.", "At S1, S2, S3, S4 and S5, a coarser mesh of k-points may change the gradient by up to a quarter, or by 0.04 × 10²¹ V/m² where it is small."]}, "run_times": {"this_property": ["r²SCAN single point with electric field gradients, 2 runs (16 atoms): 23 s (330 k-points) and 43 s (720 k-points) on 16 vCPUs (AMD EPYC)."]}}